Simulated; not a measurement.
{"formula": "SrGeO4H2", "space_group": "I-42d", "property": "Seebeck coefficient against doping and temperature", "of": {"carriers": "electrons"}, "method": {"name": "Boltzmann equation at a constant relaxation time, on HSE06's bands with spin–orbit coupling, as our own script fitted them to its levels and r²SCAN's", "program": "The DFT code and BoltzTraP2 26.3.1", "known_error": "In our only tests with gaps over 1 eV in r²SCAN, on three oxides and TiCoSb, whose gaps reach 2.2 eV, it fell short of all 14 measured coefficients, typically by a third."}, "notes": ["BoltzTraP2 interpolated the bands from 84 k-points that symmetry leaves distinct, and misses further points near the edges by about 2 meV.", "Each mass is that of one parabolic band with as many electrons and the same conductivity or Seebeck coefficient.", "The values without an axis are for grains of all orientations side by side.", "While one sign of carrier conducts, the coefficient depends on how the relaxation time changes with energy, and not on its length. The second set of values has scattering in proportion to the density of states, which in doped crystals missed measurements by more, nearly always falling short, and sometimes had the wrong sign.", "The highest power factor is sought among the dopings of 10¹⁷ to 10²¹ per cm³ that give the coefficient the carriers' own sign, and leave the Fermi level within 0.5 eV of the gap.", "Doping only moves the Fermi level in the static crystal's bands, which is crude at 10²¹ per cm³. Phonon drag and polarons are left out, and whether the crystal can be so doped or so heated isn't calculated.", "The remaining notes are on the crystal's structure and ground state.", "A real form can lie above another if it is made at high pressure or temperature. DFT can also misrank two forms, as r²SCAN puts rutile above anatase, and hcp Co above bcc.", "The gap in r²SCAN is typically 20 to 30% too narrow, by our tests."], "caution": "Some of these results are doubtful; see the notes after them.", "structure": {"cell": {"a": 7.329, "c": 6.723}, "sites": [["Sr", "4a", 0, 0, 0], ["Ge", "4b", 0, 0, 0.5], ["O", "16e", 0.0871, 0.172, 0.3438], ["H", "8d", 0.6747, 0.25, 0.125]], "relaxed_in": "r²SCAN", "starting_structure": "a calculated one from the Materials Project"}, "values": {"net_doping_per_cm3": [1e+18, 1e+19, 1e+20, 1e+21], "seebeck_coefficient_microvolt_per_K": {"300 K": [-383, -194, -59, null], "600 K": [-473, -278, -110, null], "900 K": [-526, -330, -150, null]}, "seebeck_coefficient_with_scattering_by_density_of_states_microvolt_per_K": {"300 K": [-334, -153, -37, null], "600 K": [-424, -232, -75, null], "900 K": [-476, -281, -108, null]}, "seebeck_coefficient_by_axis_microvolt_per_K": {"a": {"300 K": [-383, -194, -59, null], "600 K": [-473, -278, -110, null], "900 K": [-526, -330, -150, null]}, "c": {"300 K": [-383, -194, -59, null], "600 K": [-473, -278, -110, null], "900 K": [-526, -330, -149, null]}}, "conductivity_over_relaxation_time_1e18_per_ohm_m_s": {"300 K": [0.065, 0.65, 6.2, null], "600 K": [0.064, 0.64, 6.1, null], "900 K": [0.062, 0.62, 6.0, null]}, "conductivity_over_relaxation_time_by_axis_1e18_per_ohm_m_s": {"a": {"300 K": [0.067, 0.66, 6.3, null], "600 K": [0.065, 0.65, 6.2, null], "900 K": [0.063, 0.63, 6.1, null]}, "c": {"300 K": [0.063, 0.63, 6.0, null], "600 K": [0.061, 0.61, 5.9, null], "900 K": [0.06, 0.6, 5.8, null]}}, "fermi_level_above_the_conduction_band_bottom_eV": {"300 K": [-0.05, 0.02, 0.18, null], "600 K": [-0.15, -0.03, 0.17, null], "900 K": [-0.28, -0.1, 0.14, null]}, "conductivity_mass_in_electron_masses": {"300 K": [0.43, 0.43, 0.45, null], "600 K": [0.44, 0.44, 0.46, null], "900 K": [0.45, 0.46, 0.47, null]}, "seebeck_mass_in_electron_masses": {"300 K": [0.42, 0.42, 0.43, null], "600 K": [0.43, 0.43, 0.43, null], "900 K": [0.43, 0.43, 0.44, null]}, "highest_power_factor_over_relaxation_time_1e10_W_per_m_K2_s": {"300 K": 2.7, "600 K": 7.5, "900 K": 14}, "doping_at_that_power_factor_per_cm3": {"300 K": 3e+19, "600 K": 7e+19, "900 K": 1e+20}, "seebeck_coefficient_at_that_power_factor_microvolt_per_K": {"300 K": -129, "600 K": -131, "900 K": -134}, "gap_of_these_bands_eV": 6.16}, "ground_state": {"method": "r²SCAN", "program": "dft", "energy_above_hull_meV_per_atom": 16, "magnetic_order": "none"}, "notes_on_the_results": {"notes": ["The bands are r²SCAN's, corrected by a fit to HSE06's own levels at 50 k-points. Near the edges the fit misses a point that is left out of it by about 8 meV, on average.", "The bands have a gap of 6.16 eV, against a gap of 4.98 eV in r²SCAN with spin–orbit coupling.", "Within 0.3 eV of their bottom, the conduction bands have minima at Γ (one valley). Near the valence band's top the fit misses one of HSE06's own levels by 35 meV.", "A null Seebeck coefficient at one doping is where the Fermi level would lie over 0.5 eV beyond the gap, which wasn't calculated.", "The remaining notes are on the crystal's structure and ground state.", "The crystal lies 16 meV per atom above another structure of this formula, one from our own calculations in space group Cc."]}, "run_times": {"this_property": ["r²SCAN+SOC single point with band energies, 4 runs (16 atoms, 4×4×4 k-mesh): from 13 s (bands at 30 k-points) to 37 s (bands at 78 k-points) on 16 vCPUs (Intel Xeon), summing to 83 s.", "Gaussian-process model of a hybrid's correction to the bands, 4 runs: 1 to 2 s each on 4 vCPUs (AMD EPYC), summing to 6 s.", "HSE06+SOC single point with band energies, 3 runs (16 atoms, 3×3×3 k-mesh, light settings): from 3.0 min to 4.0 min (both of those: bands at 13 k-points) on 16 vCPUs (Intel Xeon), summing to 11 min.", "BoltzTraP2, band interpolation and Boltzmann transport (16 atoms, 26 bands, 84 irreducible k-points): 10 s on 4 vCPUs (AMD EPYC).", "BoltzTraP2, band interpolation and search for valleys (16 atoms, 26 bands, 84 irreducible k-points): 3 s on 4 vCPUs (AMD EPYC).", "Together these used 3.2 vCPU-hours."]}}